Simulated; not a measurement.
{"formula": "Sc12Ni5Sb", "space_group": "Immm", "property": "relaxed structure and formation energy", "method": {"name": "r²SCAN", "program": "dft", "known_error": "On magnetic metals in our tests, it missed measured formation enthalpies by 0.08 eV per atom and volumes by 2% on average. Its competing phases and elements may have used any of our builds. Put on one zero, their energies agreed within 0.13 meV per atom in nine of ten, but about one magnetic run in fifty ended in another state."}, "notes": ["A learned potential took the relaxation's first steps, and DFT finished it. No distortion of lower symmetry was looked for, except any that an order of spins or orbitals brings, so the crystal may be unstable against one.", "The values with spin–orbit coupling rest on a further run, with no atom moved and the spins started along c. All the others leave it out.", "The hull is built from a list of measured and predicted phases of these elements, in the same method. Most of those were relaxed by a learned potential and then loosely by DFT, which in a few left the potential's cell as it was.", "In our tests the cohesive energies of 22 transition metals missed by 0.4 eV per atom on average, and a compound carries its elements' errors in proportion.", "The states at the Fermi level are averaged over about 0.1 eV.", "A label such as Sc1 counts that element's sites, in the structure's order.", "The formation energy is relative to hcp Sc (ferromagnetic in r²SCAN, unlike the real metal; the moments lower that metal by about 40 meV per Sc atom), ferromagnetic fcc Ni and rhombohedral Sb.", "Our list of phases has no other structure of this formula, so none was compared.", "r²SCAN can give a metal moments that are too large, or that the real one lacks, and can choose the wrong order."], "caution": "Some of these results are doubtful; see the notes after them.", "values": {"formation_energy_eV_per_atom": -0.436, "energy_above_hull_meV_per_atom": 0, "cohesive_energy_eV_per_atom": 4.55, "band_gap_eV": 0.0, "states_at_fermi_level_per_eV_per_atom": 0.78, "unenhanced_sommerfeld_coefficient_mJ_per_K2_per_mol_of_atoms": 1.84, "density_g_per_cm3": 4.47, "volume_Å3_per_atom": 19.72, "magnetic_order": "ferromagnetic", "kind_of_order_is_decided_in_this_method": false, "net_moment_μB_per_formula_unit": 1.38, "formation_energy_with_spin_orbit_eV_per_atom": -0.435, "band_gap_with_spin_orbit_eV": 0.0, "states_at_fermi_level_with_spin_orbit_per_eV_per_atom": 0.79, "dimensions_of_bonding": 3, "is_polar": false, "nearest_neighbours_Å": {"Ni–Ni": 2.4, "Sc–Ni": 2.44, "Sc–Sb": 3.1}, "neighbours": {"Sc1": "3 Ni (1 at 2.44, 1 at 2.64 and 1 at 3.02 Å, the nearest two 77° apart), 1 Sb at 3.17 Å and 9 Sc at 3.19 to 3.50 Å", "Sc2": "3 Ni (1 at 2.47 and 2 at 2.70 Å), 1 Sb at 3.10 Å and 10 Sc at 3.19 to 3.46 Å", "Sc3": "4 Ni (2 at 2.71 and 2 at 2.97 Å), 10 Sc at 3.18 to 3.68 Å and 1 Sb at 3.37 Å", "Ni1": "8 Sc (4 at 2.64 and 4 at 2.97 Å)", "Ni2": "8 Sc (2 at 2.44, 4 at 2.70 and 2 at 2.97 Å) and 1 Ni at 2.48 Å", "Ni3": "1 Ni at 2.40 Å and 8 Sc (2 at 2.47, 4 at 2.71 and 2 at 3.02 Å)", "Sb": "12 Sc (4 at 3.10, 4 at 3.17 and 4 at 3.37 Å) [icosahedron]"}, "lowest_mixture_of_other_formulas": [{"formula": "Sc2Ni", "space_group": "Pnma", "share_of_atoms": 0.833, "formation_energy_eV_per_atom": -0.337, "structure_is_by_analogy": true}, {"formula": "Sc2Sb", "space_group": "P4/nmm", "share_of_atoms": 0.167, "formation_energy_eV_per_atom": -0.899, "structure_is_from": "the Materials Project"}], "energy_above_that_mixture_meV_per_atom": -5}, "structure": {"cell": {"a": 8.71, "b": 8.829, "c": 9.23}, "sites": [["Sc", "8l", 0, 0.1985, 0.2144], ["Sc", "8m", 0.3011, 0, 0.321], ["Sc", "8n", 0.2887, 0.1799, 0], ["Ni", "2a", 0, 0, 0], ["Ni", "4g", 0, 0.3596, 0], ["Ni", "4j", 0.5, 0, 0.1303], ["Sb", "2c", 0.5, 0.5, 0]], "relaxed_in": "r²SCAN", "before_relaxation": {"source": "a calculated one from the Alexandria database", "space_group": "Immm", "cell": {"a": 8.734, "b": 8.822, "c": 9.292}, "sites": [["Sc", "8l", 0, 0.1973, 0.2187], ["Sc", "8m", 0.301, 0, 0.3207], ["Sc", "8n", 0.2856, 0.1807, 0], ["Ni", "2a", 0, 0, 0], ["Ni", "4g", 0, 0.3571, 0], ["Ni", "4j", 0.5, 0, 0.1292], ["Sb", "2c", 0.5, 0.5, 0]]}}, "notes_on_the_results": {"notes": ["Another state ties with parallel spins, which are shown by convention.", "The relaxed crystal is itself among the listed phases, one from Alexandria.", "The magnetic order is undecided, since the lowest states are too close to rank with confidence."]}, "run_times": {"relaxation_and_ground_state": ["The learned potential PET-OMat, first guess at the structure, which DFT may not use (18 atoms): 9 s on 4 vCPUs (AMD EPYC).", "r²SCAN single point (18 atoms, 3×3×3 k-mesh, spin-polarised): 24 s on 4 vCPUs (Intel Xeon 6975P-C).", "r²SCAN relaxation (18 atoms, 108 k-points, spin-polarised, 6 steps): 2.9 min on 4 vCPUs (Intel Xeon Platinum 8375C).", "r²SCAN relaxation (18 atoms, 108 k-points, spin-polarised, 6 steps): 2.0 min on 4 vCPUs (Intel Xeon 6975P-C).", "r²SCAN single point, 8 runs: from 20 s (18 atoms, 96 k-points, light settings) to 11 min (36 atoms, 128 k-points, spin-polarised) on 4 vCPUs (Intel Xeon), summing to 28 min.", "r²SCAN single point (72 atoms, 64 k-points, spin-polarised): 7.0 min on 16 vCPUs (Intel Xeon 6975P-C).", "r²SCAN single point with band energies (18 atoms, 256 k-points, bands at 153 k-points, spin-polarised): 49 s on 16 vCPUs (AMD EPYC).", "r²SCAN single point with density of states (18 atoms, 4×4×4 k-mesh, 8×8×8 k-mesh for the density of states, spin-polarised): 33 s on 16 vCPUs (AMD EPYC).", "r²SCAN+SOC single point with density of states (18 atoms, 4×4×4 k-mesh, 8×8×8 k-mesh for the density of states): 1.9 min on 16 vCPUs (AMD EPYC).", "Together these used 5.0 vCPU-hours."]}}